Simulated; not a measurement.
{"series": "CF3C(O)CCO*, on the clean faces of conductors", "what_changes": "the face", "about": "These values are gathered from the members' own records, and the series may have further members that aren't given here. A pair of members is compared in the methods that have both. The methods disagree on it if two put it in opposite orders, each by more than any stated margin, and it's otherwise too close to tell if one is within that margin. Signs are counted likewise. A percentage is null where the mean size is within the margin. Agreement between methods doesn't show that they're right.", "quantities": [{"quantity": "the energy of 2 H2O(g) + 4 CH4(g) + 3 HF(g) → CF3C(O)CCO* + 11.5 H2(g), in eV", "methods_and_checks": ["Plane-wave PAW DFT. rev-vdW-DF2 made the structures and vibrations, from starts that learned potentials proposed, and r²SCAN+rVV10, optB88-vdW and RPBE are single points on those structures. optB88-vdW is close kin to rev-vdW-DF2, so their agreement shows little, and RPBE has no dispersion, so it binds large fragments too weakly. A star marks what is adsorbed. Each fragment is alone in its cell on a clean face, where a film that grows is crowded and rough. Energies are electronic, with no zero-point energy unless they say so. Against 9 binding energies of H, O and small molecules on Ru, Rh and Ir, derived from measurements, the mean absolute error was 0.33 eV (29% of the mean size) in rev-vdW-DF2, 0.49 (43%) in r²SCAN+rVV10, 0.33 (29%) in optB88-vdW and 0.29 (25%) in RPBE. In rev-vdW-DF2, all of them were too strong. RPBE's error is mostly that of NH₃ and two alkanes, which it binds too weakly or not at all. In rev-vdW-DF2, 7 differences between them of over 0.2 eV (0.61 on average) were 25% off, and 100% had the right sign. So rev-vdW-DF2 missed our pass mark (0.2 eV and 25%, with differences under 50% off and 85% right in sign). Trends between faces are barely tested. No measured case had a halogen, a precursor or a large ligand, or was on Mo or a compound."], "members": [{"member": "Cu(111)", "rev-vdW-DF2": 7.85, "r²SCAN+rVV10": 8.32, "optB88-vdW": 7.56, "RPBE": 9.65}, {"member": "Ir(211)", "rev-vdW-DF2": 6.14, "r²SCAN+rVV10": 6.55, "optB88-vdW": 6.04, "RPBE": 8.38}, {"member": "Rh(100)", "rev-vdW-DF2": 6.31, "r²SCAN+rVV10": 6.67, "optB88-vdW": 6.15, "RPBE": 8.66}], "agreement": {"margin": 0.05, "all methods but RPBE": {"on_each_member's_sign": {"agree": 3, "disagree": 0}, "on_each_pair's_order": {"agree": 3, "disagree": 0}}, "all methods": {"on_each_member's_sign": {"agree": 3, "disagree": 0}, "on_each_pair's_order": {"agree": 3, "disagree": 0}}, "r²SCAN+rVV10 against rev-vdW-DF2": {"on_each_member's_sign": {"agree": 3, "disagree": 0}, "on_each_pair's_order": {"agree": 3, "disagree": 0}, "mean_difference": 0.413, "mean_absolute_difference_as_percent_of_the_mean_size": 6.1, "mean_absolute_difference_in_changes_between_members_as_percent_of_their_mean_size": 6.4}, "optB88-vdW against rev-vdW-DF2": {"on_each_member's_sign": {"agree": 3, "disagree": 0}, "on_each_pair's_order": {"agree": 3, "disagree": 0}, "mean_difference": -0.183, "mean_absolute_difference_as_percent_of_the_mean_size": 2.7, "mean_absolute_difference_in_changes_between_members_as_percent_of_their_mean_size": 11.1}, "RPBE against rev-vdW-DF2": {"on_each_member's_sign": {"agree": 3, "disagree": 0}, "on_each_pair's_order": {"agree": 3, "disagree": 0}, "mean_difference": 2.13, "mean_absolute_difference_as_percent_of_the_mean_size": 31.5, "mean_absolute_difference_in_changes_between_members_as_percent_of_their_mean_size": 32.2}}}]}